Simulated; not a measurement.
{"material": "amorphous Al₄₈Li₃₅Si₁₇ oxide", "family": "silicate glasses and oxynitrides", "design": {"base": "Al", "second": "Li", "second_percent": 35, "third": "Si", "third_percent": 17, "fourth": null, "fourth_percent": 0, "nitrogen": 0}, "nominal_atomic_percent": {"Al": 21.48, "Li": 15.66, "O": 55.26, "Si": 7.61}, "method": "One cell of this glass, which learned potentials quenched from the melt and DFT then relaxed. One cell's values scatter about the glass's. Springs kept the hot anions from pairing. So fast a quench leaves more disorder than a real glass has, and the composition may really crystallise or unmix. VASP then calculated the cells in r²SCAN+rVV10 at one k-point, without spin. A cell counts as relaxed if no force is over 0.15 eV/Å. A learned potential proposes how the ions follow a strain or a field, and directions in which it slides are pinned. That can leave one cell's modulus a fifth too high. The moduli are Voigt's averages, an upper bound. Neighbours are counted within 1.32 times the cation's usual distance to its three nearest anions, and their means are over the cations. The mean bond length averages each kind of bond's median. The formation energy is from the elements' crystals and molecules, whose runs had their own cutoff and k-meshes, with no correction. The electrons' responses are plain r²SCAN's. The spectrum is of independent electrons on a finer mesh, with the empty bands raised by HSE06's shift. Tauc's line is fitted where α is 30,000 to 200,000 per cm, and no gap is given where it ends well below the cells' lowest transitions. The index is at 633 nm, from ε∞ in a finite field, with that spectrum's dispersion.", "check_against_measurements": {"summary": "Against measurements on dense films and bulk glasses of oxides and oxynitrides, this method's mean error, and its root-mean-square error in a change, were: density 1% low and 5% (45 cases); Young's modulus 18% low and 21% (29 cases); index 1% high and 3% (34 cases); dielectric constant κ 3% low and 37% (76 cases); Tauc gap 13% low and 23% (31 cases, and 1 with no value). Over amorphous materials of all sorts, they were 1% high and 2% for 50 bond lengths, and 1% high and 13% for 53 coordination numbers. No formation energy or thermal conductivity was compared.", "properties": {"density": {"bar": "met", "least_change_taken_as_resolved": "12%"}, "Young's modulus": {"bar": "missed, with an error in a change of 21% (23% among films), against a bar of 11% and 64% for predicting no change", "least_change_taken_as_resolved": "26%"}, "refractive index": {"bar": "missed, with an error in a change of 4.1% among films, against a bar of 3.5% and 19% for predicting no change", "least_change_taken_as_resolved": "7%"}, "dielectric constant κ": {"bar": "missed, with an error in a change of 37% (45% among films), against a bar of 15% and 90% for predicting no change", "least_change_taken_as_resolved": "57%"}, "Tauc gap": {"bar": "missed, with an error in a change of 23%, against a bar of 9% and 39% for predicting no change", "least_change_taken_as_resolved": "26%"}, "mean bond length": {"bar": "missed, with an error in a change of 2.7% among films, against a bar of 2% and 22% for predicting no change", "least_change_taken_as_resolved": "4%"}, "mean coordination number": {"bar": "missed, with an error in a change of 13% (15% among films), against a bar of 10% and 69% for predicting no change", "least_change_taken_as_resolved": "17%"}}}, "atoms_in_the_cell": {"Al": 22, "Li": 16, "O": 57, "Si": 8}, "density_g_per_cm3": 2.605, "youngs_modulus_gpa": 111.027, "mean_coordination": 4.043, "mean_bond_length_angstrom": 1.831, "formation_energy_ev_per_atom": -2.976, "bulk_modulus_gpa": 77.847, "shear_modulus_gpa": 43.978, "failures": [], "structure_from_the_learned_potential": {"cubic_cell_side_angstrom": 10.56, "positions_angstrom": {"Al": [[8.031, 10.137, 6.963], [6.057, 1.735, 1.313], [5.005, 9.712, 0.112], [8.861, 6.05, 0.632], [7.087, 5.166, 4.931], [10.247, 0.402, 5.414], [9.847, 5.372, 6.334], [6.999, 4.446, 2.107], [8.124, 8.878, 9.913], [2.481, 8.767, 8.595], [3.383, 0.72, 6.76], [5.949, 1.316, 8.688], [2.87, 3.497, 8.545], [7.314, 4.23, 7.803], [8.651, 1.167, 9.683], [10.149, 3.79, 9.053], [7.762, 0.3, 3.756], [2.075, 2.303, 4.679], [5.718, 4.317, 9.871], [0.743, 6.619, 2.209], [3.41, 6.063, 0.981], [10.053, 8.428, 7.768]], "Li": [[0.049, 8.917, 0.241], [4.548, 0.851, 3.402], [2.427, 8.585, 5.398], [1.0, 5.887, 9.777], [5.99, 7.072, 0.575], [6.792, 7.16, 8.114], [5.007, 9.241, 7.391], [0.247, 0.26, 8.769], [8.953, 7.977, 2.424], [4.343, 3.972, 3.269], [9.801, 4.701, 3.337], [9.058, 2.831, 5.299], [4.632, 6.913, 5.766], [4.597, 3.919, 6.205], [1.614, 6.263, 7.118], [0.92, 2.952, 7.021]], "O": [[4.962, 0.666, 7.477], [6.119, 3.538, 0.883], [6.456, 2.994, 8.767], [2.809, 6.548, 5.549], [0.47, 1.966, 5.506], [6.828, 6.883, 5.192], [10.349, 2.213, 1.1], [2.169, 2.225, 0.477], [1.762, 6.517, 0.804], [1.551, 2.433, 3.039], [6.493, 4.257, 6.284], [0.345, 8.357, 2.329], [4.485, 5.936, 10.063], [4.063, 3.304, 9.902], [3.434, 4.435, 1.614], [1.358, 0.095, 1.848], [9.078, 7.704, 0.176], [8.843, 4.896, 4.977], [3.651, 9.258, 9.742], [4.986, 7.272, 7.617], [10.313, 6.925, 6.963], [3.005, 3.908, 4.809], [8.291, 8.556, 8.143], [9.724, 4.96, 10.198], [2.605, 2.135, 7.507], [5.571, 0.824, 10.367], [4.345, 2.057, 1.909], [3.305, 1.11, 5.028], [2.7, 8.827, 3.348], [7.886, 1.697, 0.665], [8.422, 0.711, 5.402], [2.557, 6.961, 8.547], [9.269, 10.201, 10.155], [8.461, 3.476, 2.517], [7.562, 0.639, 8.334], [7.218, 5.878, 1.185], [0.753, 8.912, 8.904], [1.275, 4.182, 8.729], [0.664, 9.918, 4.429], [9.663, 6.094, 2.194], [6.132, 4.632, 3.584], [9.188, 0.897, 2.94], [1.345, 5.659, 3.527], [6.668, 9.337, 6.126], [4.702, 9.715, 1.869], [7.652, 9.067, 3.705], [6.433, 8.737, 10.314], [3.872, 4.793, 7.791], [5.057, 8.473, 4.229], [9.901, 10.001, 6.89], [6.476, 1.116, 2.945], [2.819, 9.595, 7.039], [0.903, 4.756, 5.968], [9.914, 2.071, 8.928], [9.117, 4.261, 7.567], [4.355, 7.123, 1.998], [6.789, 5.438, 8.944]], "Si": [[2.065, 5.276, 4.906], [4.043, 6.294, 8.454], [1.241, 9.509, 2.993], [1.21, 1.708, 1.678], [4.221, 8.512, 2.802], [3.535, 2.997, 0.891], [6.622, 8.419, 4.789], [8.942, 2.078, 1.872]]}}, "structure_relaxed_by_dft": {"cubic_cell_side_angstrom": 10.548, "positions_angstrom": {"Al": [[8.02, 10.125, 6.961], [6.049, 1.737, 1.308], [4.991, 9.718, 0.124], [8.844, 6.044, 0.638], [7.076, 5.152, 4.927], [10.239, 0.392, 5.423], [9.837, 5.362, 6.321], [6.984, 4.447, 2.108], [8.111, 8.871, 9.904], [2.481, 8.757, 8.592], [3.38, 0.717, 6.74], [5.936, 1.319, 8.676], [2.872, 3.499, 8.525], [7.308, 4.224, 7.799], [8.645, 1.167, 9.662], [10.143, 3.791, 9.046], [7.758, 0.297, 3.75], [2.069, 2.303, 4.672], [5.713, 4.315, 9.862], [0.738, 6.614, 2.202], [3.402, 6.06, 0.976], [10.039, 8.417, 7.769]], "Li": [[0.05, 8.902, 0.25], [4.538, 0.846, 3.393], [2.415, 8.551, 5.406], [0.989, 5.913, 9.754], [5.974, 7.071, 0.558], [6.808, 7.149, 8.08], [5.003, 9.232, 7.381], [0.268, 0.266, 8.784], [8.932, 7.973, 2.442], [4.337, 3.95, 3.266], [9.818, 4.678, 3.332], [9.04, 2.811, 5.275], [4.646, 6.894, 5.757], [4.589, 3.883, 6.193], [1.613, 6.217, 7.129], [0.9, 2.92, 7.027]], "O": [[4.957, 0.666, 7.459], [6.11, 3.537, 0.883], [6.454, 2.991, 8.762], [2.812, 6.54, 5.548], [0.467, 1.959, 5.495], [6.82, 6.868, 5.195], [10.332, 2.215, 1.087], [2.17, 2.212, 0.471], [1.757, 6.525, 0.796], [1.534, 2.455, 3.037], [6.48, 4.253, 6.283], [0.338, 8.351, 2.324], [4.485, 5.923, 10.054], [4.059, 3.306, 9.881], [3.427, 4.436, 1.606], [1.359, 0.104, 1.856], [9.069, 7.689, 0.163], [8.831, 4.888, 4.967], [3.635, 9.257, 9.749], [4.991, 7.276, 7.614], [10.3, 6.91, 6.969], [3.01, 3.9, 4.801], [8.275, 8.551, 8.134], [9.705, 4.942, 10.202], [2.608, 2.14, 7.48], [5.55, 0.837, 10.353], [4.34, 2.061, 1.909], [3.297, 1.102, 5.007], [2.695, 8.811, 3.349], [7.871, 1.699, 0.647], [8.416, 0.705, 5.396], [2.559, 6.954, 8.545], [9.262, 10.191, 10.139], [8.446, 3.472, 2.51], [7.549, 0.638, 8.326], [7.203, 5.882, 1.194], [0.756, 8.897, 8.901], [1.277, 4.19, 8.708], [0.664, 9.897, 4.437], [9.646, 6.088, 2.2], [6.114, 4.621, 3.584], [9.181, 0.888, 2.922], [1.36, 5.659, 3.51], [6.664, 9.328, 6.118], [4.693, 9.722, 1.879], [7.65, 9.05, 3.694], [6.423, 8.751, 10.317], [3.877, 4.789, 7.776], [5.055, 8.455, 4.225], [9.888, 9.985, 6.889], [6.481, 1.121, 2.933], [2.818, 9.583, 7.036], [0.899, 4.743, 5.946], [9.913, 2.072, 8.907], [9.108, 4.263, 7.564], [4.348, 7.122, 1.989], [6.781, 5.436, 8.938]], "Si": [[2.07, 5.268, 4.895], [4.048, 6.288, 8.446], [1.237, 9.499, 2.996], [1.204, 1.716, 1.675], [4.215, 8.507, 2.802], [3.532, 2.997, 0.882], [6.62, 8.405, 4.785], [8.924, 2.073, 1.86]]}}, "run_times": ["melt and quench on the learned potential PET-MAD-S 1.6 (with VASP's single points, to correct its pressure), 6 runs (100 to 103 atoms): 6,308 to 7,014 s each on 4 vCPUs (AMD EPYC).", "r²SCAN+rVV10 relaxation in VASP, 6 runs (100 to 103 atoms): 211 to 345 s each on 16 vCPUs (AMD EPYC).", "r²SCAN response to a field in VASP, 4 runs (100 to 103 atoms): 522 to 887 s each on 16 vCPUs (AMD EPYC, Intel Xeon).", "r²SCAN+rVV10 force constants in VASP, 4 runs (100 to 103 atoms): 385 to 610 s each on 16 vCPUs (AMD EPYC, Intel Xeon).", "r²SCAN+rVV10 elastic constants in VASP, 6 runs (100 to 103 atoms): 539 to 919 s each on 16 vCPUs (AMD EPYC, Intel Xeon).", "HSE06 levels in VASP, 4 runs (100 to 103 atoms): 106 to 130 s each on 16 vCPUs (AMD EPYC).", "r²SCAN optical spectrum in VASP, 4 runs (100 to 103 atoms): 313 to 546 s each on 16 vCPUs (AMD EPYC, Intel Xeon)."]}